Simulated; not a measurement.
{"fragment": "AlCl3", "formula": "AlCl3", "covered_by": "Co*, 16 in the cell, or 17.6 a nm²", "face": "CoAl(110)", "about": "Part of a network of reactions for the thermal atomic layer deposition of CoAl on itself. The slab was cut from the crystal at rev-vdW-DF2's lattice (a = 2.839 Å), and is 6.2 Å thick, with its lowest 50% of atoms held and Al and Co outermost. It's the face that NiAl and RhAl have lowest in rev-vdW-DF2, and its surface energy is 5% above that of CoAl's own lowest, (210), at the middle of the film's range of chemical potentials. In rev-vdW-DF2's tests of this slab with Cl, CO and an adatom, a finer k-mesh than the energies' moved an energy of adsorption by up to 0.02 eV (0.8%), a wider cell (where the site was the same) by 0.006 eV (0.3%), and more held layers by 0.04 eV (1.9%), where the percentages are of those energies' mean size. The clean slab has no moment in rev-vdW-DF2, but r²SCAN+rVV10 has a magnetic state that is 41 meV an atom lower, which isn't used.", "method": "Plane-wave PAW DFT in our DFT code. rev-vdW-DF2 made the structures and vibrations, from starts that learned potentials proposed, and r²SCAN+rVV10, optB88-vdW and RPBE are single points on those structures. optB88-vdW is close kin to rev-vdW-DF2, so their agreement shows little. RPBE has no dispersion, so it binds large fragments too weakly, to the slab and to each other. A star marks what is adsorbed. Energies are electronic, with no zero-point energy unless they say so. PET-MAD ran with D3 dispersion. The slab is Al32Co32, with its lowest 32 atoms held, in a cell of 0.91 nm² by 25 Å, with a dipole correction. Its k-mesh is 2×2 shifted for structures and 3×3 shifted for energies, which are extrapolated from a Gaussian smearing of 0.2 eV. Each energy had a search for lower electronic states. rev-vdW-DF2's also tested for a magnet, and the other methods have spin only where it found one. In a bond or a structure the slab's atoms are marked (s) and the layer's (l), and z is from the slab's highest atom under the layer alone. Atoms count as bonded within 1.22 times the sum of their covalent radii plus 0.1 Å, and hollows of different stacking aren't told apart. Wavenumbers are with the slab held still, so by the reduced mass the stretch of a bond to one of its atoms is too low, by up to about half where that atom is much the lighter. The layer is held still too, so the stretch of a heavy atom's bond to one of its light atoms can be several times too low. The layer serves as the surface. Its atoms stay near their places in the lowest arrangement found in which all touch the slab, and none of the slab's moves by over about 1.8 Å. Each energy is taken against that layer alone. Whatever the equation names is added to the whole layer. Whether such a layer would form, or last at a process's temperature, isn't tested here.", "the_layer_alone_in_rev-vdW-DF2": {"copies_by_their_bonds": {"Co to 2 Al and 2 Co": 16}, "contacts_of_bonding_length_between_copies": {"Co–Co": 32}}, "known_errors": ["Against 9 binding energies of H, O and small molecules on Ru, Rh and Ir, derived from measurements, the mean absolute error was 0.33 eV (29% of the mean size) in rev-vdW-DF2, 0.49 (43%) in r²SCAN+rVV10, 0.33 (29%) in optB88-vdW and 0.29 (25%) in RPBE. In rev-vdW-DF2, all of them were too strong. RPBE's error is mostly that of NH₃ and two alkanes, which it binds too weakly or not at all. In rev-vdW-DF2, 7 differences between them of over 0.2 eV (0.61 on average) were 25% off, and 100% had the right sign. So rev-vdW-DF2 missed our pass mark (0.2 eV and 25%, with differences under 50% off and 85% right in sign). Trends between faces are barely tested. No measured case had a halogen, a precursor or a large ligand, or was on Mo or a compound.", "In all 26 whole reactions that were checked against tabulated enthalpies (of metal halides, carbonyls and RuO₄), all four methods put the way from the gaseous precursor to the film too far uphill, by a mean 1.6 to 1.9 eV a molecule (47% to 57% of the mean size). Their spread doesn't show this error, and how it's shared among the steps is unknown.", "That check is of clean faces. Among spectators only two values were checked, water's binding among O on Ru and CO's barrier to burning among O on Rh (with 0.44 of a layer, against the measured 0.5), and the mean absolute error was 0.18 eV (20% of the mean size) in rev-vdW-DF2, 0.33 (37%) in r²SCAN+rVV10, 0.18 (21%) in optB88-vdW and 0.27 (30%) in RPBE. These are too few for a pass.", "A lower arrangement may exist. A fragment that is no step's reactant has seldom had such a start.", "Of 161 random states and tops on covered faces, a search twice as long from another seed found one lower by over 0.1 eV for 29 (18%), by 1.12 eV at most, and only a higher one for 25. It found one for 1 of the 2 that had none.", "In 14 random cases with no spin in the narrower cells, VASP's r²SCAN+rVV10 gave the saddles' heights over their two ends within 0.008 eV of this program's on average (1.0% of their mean size), and 0.04 eV at worst."], "search": "The learned potential PET-MAD relaxed 112 starts, and then 64 changes to the lowest. The starts brought the free molecule down onto the layer, and as that could bond its centre to the surface, 48 more were docked. Another learned potential relaxed the lowest again, with more starts. DFT relaxed 5 of the proposed structures.", "reaction": "AlCl3(g) → AlCl3*", "its_energy_eV": {"covered": {"rev-vdW-DF2": -2.25, "r²SCAN+rVV10": -2.77, "optB88-vdW": -2.21, "RPBE": -0.94, "range": "1.83 eV, 90% of their mean size (0.56 eV without RPBE)", "signs": "agree"}}, "in_rev-vdW-DF2": {"bonded": "Al to 3 Co; Cl to 2 Co (×2)", "bonds_to_the_slab_Å": {"Al1–Co(l)": [2.32, 2.63, 2.91], "Cl2–Co(l)": [2.36, 2.45], "Cl4–Co(l)": [2.42, 2.42]}, "own_bonds_Å": {"Al1–Cl2": 2.41, "Al1–Cl3": 2.11, "Al1–Cl4": 2.42}, "bader_charge_e": -0.08, "bader_charges_e": {"Al1": 2.02, "Cl2": -0.66, "Cl3": -0.79, "Cl4": -0.66}, "work_function_eV": {"the_layer_alone": 5.24, "with_it": 5.54}, "moment_of_the_cell_μB": {"the_layer_alone": 33.8, "with_it": 33.17}, "wavenumbers_cm-1": "32 54 75 79 112 120 137 166 194 242 259 535", "structure_Å": "Al1 0.00 0.00 3.98; Cl2 1.60 -1.79 4.05; Cl3 -0.92 -0.07 5.87; Cl4 1.64 1.77 4.06; Co(l) -0.61 0.61 1.83; Co(l) 1.97 0.66 1.94; Co(l) 0.25 -1.72 2.01; Co(l) 2.82 -1.74 2.03; Co(l) 1.01 2.96 2.04"}, "notes": ["So that value says nothing of the layer's effect, and isn't given."], "doubts": ["Some of these results are doubtful; see the notes after them."], "notes_on_the_results": {"doubts": ["AlCl3* has a moment, but r²SCAN+rVV10 would make the whole slab a magnet. So that method ran without spin, and its energy includes rev-vdW-DF2's change with spin, of -5.01 eV.", "AlCl3* has a moment in RPBE that differs from rev-vdW-DF2's by over 2 μB, so that energy may include the slab's own magnetism.", "In rev-vdW-DF2 4 of 5 starts of AlCl3* didn't stay as they were. The lowest of those became AlCl* + 2 Cl*, 0.74 eV below the given state, which may be short-lived.", "On PET-MAD 107 of 112 starts of AlCl3* broke up, so it may split as it lands. Its state is only the lowest that stayed whole.", "The layer alone has a moment, but r²SCAN+rVV10 would make the whole slab a magnet. So that method ran without spin, and its energy includes rev-vdW-DF2's change with spin, of -5.00 eV.", "The layer alone has a moment in RPBE that differs from rev-vdW-DF2's by over 2 μB, so that energy may include the slab's own magnetism."]}, "run_times": ["a search for a fragment's layers with the learned potential PET-MAD (85 atoms): 2,120 s on 16 vCPUs (AMD EPYC).", "anneals by molecular dynamics, and relaxations with a learned potential, and not DFT (80 atoms): 112 s on one shared H100.", "relaxations with a learned potential, and not DFT, 2 runs (80 to 84 atoms): 1 to 16 s each on one shared H100.", "rev-vdW-DF2 relaxation of a slab in our DFT code, 9 runs (80 to 84 atoms): 163 to 1,126 s each on 16 vCPUs (AMD EPYC, Intel Xeon).", "rev-vdW-DF2 single point on a slab in our DFT code, with a search for lower electronic states, 6 runs (80 to 84 atoms): 35 to 337 s each on 16 vCPUs (AMD EPYC).", "a search for a fragment's poses with the learned potential PET-MAD (84 atoms): 1,039 s on 16 vCPUs (Intel Xeon).", "r²SCAN+rVV10 single point on a slab in our DFT code, with a search for lower electronic states, 2 runs (80 to 84 atoms): 191 to 199 s each on 16 vCPUs (Intel Xeon).", "optB88-vdW single point on a slab in our DFT code, with a search for lower electronic states, 2 runs (80 to 84 atoms): 319 to 712 s each on 16 vCPUs (AMD EPYC, Intel Xeon).", "RPBE single point on a slab in our DFT code, with a search for lower electronic states, 2 runs (80 to 84 atoms): 169 to 257 s each on 16 vCPUs (AMD EPYC, Intel Xeon).", "rev-vdW-DF2 force constants of an adsorbate by finite differences in our DFT code (84 atoms): 413 s on 16 vCPUs (AMD EPYC)."]}